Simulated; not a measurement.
{"formula": "Ag2W2O7", "space_group": "P-1", "property": "point defect", "of": {"defect": "Cr on W's site", "site": ["W", "2i", 0.2321, 0.2465, 0.7239]}, "method": {"name": "r²SCAN supercell at one k-point, searched from several starting structures in PBEsol, relaxed in VASP, given its energies by single points in our DFT code, corrected for its size, and set against HSE06's band edges", "program": "VASP 6.6.1 for the supercells' structures, with our DFT code for their energies, our DFT code for the band edges and the permittivity, and pydefect 0.10.1 for the correction", "known_error": "Twenty-nine levels of Ti to Cu, nearly all in tetrahedral semiconductors, were 0.2 eV from measured ones on average, but both in gaps of over 3.5 eV were 0.8 too high; formation energies were 0.5 eV off for Schottky and Frenkel pairs, nearly all in halides, and a like calculation of neutral oxygen vacancies was 0.8 eV off. All those tests but the oxygen vacancies' had VASP's energies for the supercells, and not our DFT code's. The cells weren't relaxed again in our DFT code, which would usually change the energies only slightly. A capture's relaxation and emission peak are more sensitive to that."}, "notes": ["Where Cr has a partly filled d or f shell, its levels are less sure, since r²SCAN misplaces such a shell.", "The remaining notes are on the crystal's structure and ground state.", "r²SCAN puts Cu's and Ag's filled d levels too high, so such a compound's gap is typically 0.8 to 1.5 eV too narrow, and can close."], "caution": "Some of these results are doubtful; see the notes after them.", "values": {"host_band_gap_eV": 2.86, "stable_charges": [0, -1, -2], "transition_levels": [{"charges": "0/-1", "above_valence_band_eV": 1.46, "below_conduction_band_eV": 1.39}, {"charges": "-1/-2", "above_valence_band_eV": 2.5, "below_conduction_band_eV": 0.36}], "formation_energy_with_fermi_level_at_valence_band_top_eV": {"0": 0.97, "-1": 2.43, "-2": 4.93}, "formation_energy_with_fermi_level_in_mid_gap_eV": 0.97, "growth_for_these_energies": {"chemical_potentials_from_elements_at_0_K_eV": {"Cr": -5.39, "W": -7.16}, "in_equilibrium_with": ["elemental Ag", "solid WO₃ from the Materials Project", "solid Ag₂CrO₄ from the Materials Project"]}, "unpaired_electrons": {"0": 0, "-1": 1, "-2": 2}, "capture_of_a_carrier": {"charge_before": -1, "captures": "hole", "zero_phonon_line_eV": 1.46, "relaxation_energy_eV": 0.46, "mean_phonon_energy_meV": 69, "huang_rhys_factor": null, "classical_barrier_to_nonradiative_capture_eV": 0.54, "emission_peak_if_radiative_eV": 1.0, "emission_width_at_300_K_eV": 0.45}}, "structure": {"cell": {"a": 6.014, "b": 7.084, "c": 7.605, "alpha": 72.55, "beta": 85.53, "gamma": 76.52}, "sites": [["Ag", "2i", 0.2212, 0.2132, 0.2452], ["Ag", "2i", 0.2237, 0.835, 0.539], ["W", "2i", 0.2321, 0.2465, 0.7239], ["W", "2i", 0.2254, 0.7906, 0.046], ["O", "2i", 0.0733, 0.7865, 0.2954], ["O", "2i", 0.1075, 0.1426, 1.0018], ["O", "2i", 0.1654, 0.5052, 0.6983], ["O", "2i", 0.2771, 0.5361, 0.0686], ["O", "2i", 0.2987, 0.9016, 0.8046], ["O", "2i", 0.3424, 0.2271, 0.5051], ["O", "2i", 0.482, 0.816, 0.1536]], "relaxed_in": "r²SCAN", "starting_structure": "a measured one from the Crystallography Open Database"}, "ground_state": {"method": "r²SCAN", "program": "our DFT code", "energy_above_hull_meV_per_atom": 0, "magnetic_order": "none"}, "notes_on_the_results": {"notes": ["Charges from +2 to −2 were calculated, in a supercell of 88 atoms whose images lie 10.1 Å apart. There, at one mean-value k-point, away from Γ, VASP relaxed 26 defect structures with PBEsol, and then, with r²SCAN, the best at each charge that the defect held. A relaxation stops, often at its first step in the second functional, once it is predicted to gain under 4 meV more in the first or 8 meV in the second, and that gain is counted. One that runs out of steps may have up to 50 meV left. The size correction (after Kumagai and Oba) uses a static permittivity of 10 to 21 by axis. Of two sites it is on the one that is lowest at a charge of 0, by 0.02 eV in PBEsol. Its other charges were started only there, and on another site its levels may differ.", "Aligned by the mean electrostatic potential, HSE06's valence-band top lies 0.75 eV below r²SCAN's, and its conduction-band bottom 0.37 eV above r²SCAN's, whose gap is 1.74 eV with the supercell's settings. These values leave out spin–orbit coupling, which narrows the ground state's gap by 0.03 eV. Unless it is said below, a deep level stays put while those edges move, so its depth changes by that edge's shift.", "The formation energies and levels are from single points in our DFT code with r²SCAN, at the same k-point, on the structures that VASP relaxed: the perfect cell's and the defect's at charges of +2, +1, 0, −1 and −2, and also as the trapped hole distorts it. The elements' energies are our DFT code's too, as the chemical potentials are. The structures, the spins, the orbitals that decide which states count and the relaxation that follows a capture are VASP's. So are r²SCAN's own gap and band edges above, and the energy by which the perfect crystal traps a carrier, which therefore compares only roughly with the energies here.", "At a charge of 0, it has 4 O at 1.60 to 1.86 Å, where W had 4 O at 1.74 to 1.93 Å. At a charge of −1, with one unpaired electron and 77% of the atoms' spin on one Cr, it has 4 O at 1.60 to 1.91 Å, where W had 4 O at 1.74 to 1.93 Å. At a charge of −2, with two unpaired electrons and 89% of the atoms' spin on one Cr, it has 4 O at 1.68 to 1.98 Å, where W had 4 O at 1.74 to 1.93 Å. At a charge of +1 the defect has the localised hole. 39% of its orbital is on one Ag, with 18% on another Ag nearby. The first Ag's 3 bonds to O, of 2.19 to 2.35 Å, shorten by 0.07 Å.", "By these energies the crystal can't form from O₂ at 1000 K and 1 bar (−1.10 eV for O), so the growth that needs the least of that gas is taken, whether or not it is the best.", "At a charge of −1 the defect can capture a hole from the valence-band top, which frees 1.46 eV. The atoms then move, by 3.3 amu^½ Å in mass-weighted distance, and give 0.46 eV to phonons, so the emission peaks at 1.00 eV. Of that relaxation, 0.20 eV is the correction for the cell's size, mostly for the ions' polarisation beyond it. The motion and its forces are only those within the cell. By the forces that set off that motion, the phonons' mean energy is 69 meV, and so the Huang–Rhys factor is 6.7. That makes the band 0.42 eV wide at half its height in the cold, and 0.45 eV at 300 K. The two states' parabolas cross 0.54 eV up, which is the classical barrier to capture without light. Any error in HSE06's gap passes into these energies. Stiff modes rule the phonons' mean energy, and far softer ones the atoms' motion, so that Huang–Rhys factor can't be trusted. This isn't the light of a transition within Cr's own d or f shells, which wasn't calculated. The hole is taken from its band's edge, though by this method it first traps itself in this crystal, by perhaps 0.21 eV, which would lower the zero-phonon line by as much. In our tests in GaN, this method's emission peaks were 0.15 to 0.9 eV too low.", "A hole traps itself beside it by 0.24 eV, and in the perfect crystal by perhaps 0.21 eV, both by VASP, so the defect hardly binds it, and the energy and levels at a charge of +1 aren't counted.", "These numbers aren't settled, and are only for information. With the Fermi level at the valence-band top, the formation energy came out at 1.78 eV at a charge of +2 and 0.72 eV at +1. A localised carrier's energy is from an orbital of the distorted cell without it, and moves with its band edge from r²SCAN to HSE06. Counted from the valence-band top, the runs put the level (+1/0) at 0.25 eV.", "With the Fermi level less than 0.42 eV below the conduction-band bottom its energy is below zero, so it would form until it had pushed the Fermi level back.", "The level (−1/−2) lies inside r²SCAN's own conduction band, and would leave the gap if it moved with that edge to HSE06's. An electron that might trap itself beside it wasn't sought. Only the nearest neighbours are listed, so longer bonds may be left out. In such a compound of W, HSE06's gap may be too wide as well as too narrow, and the levels' depths err with it. The edges' error also passes into the formation energies of charged states, and of those with a shallow or localised carrier.", "The remaining notes are on the crystal's structure and ground state.", "The crystal's relaxation moved far from the starting structure."]}, "run_times": {"this_property": ["Our DFT code, r²SCAN single point, 8 runs: from 13 s (22 atoms, 36 k-points) to 1.8 min (88 atoms, 1 k-point, spin-polarised, charged cell) on 4 vCPUs (Intel Xeon), summing to 9.1 min.", "Our DFT code, HSE06 single point with band energies (22 atoms, 36 k-points, bands at 1 k-point): 2.8 min on 16 vCPUs (AMD EPYC).", "Our DFT code, r²SCAN single point with band energies (22 atoms, 72 k-points, bands at 4 k-points): 19 s on 4 vCPUs (AMD EPYC 9R45).", "Our DFT code, r²SCAN DFPT Γ-point phonons, permittivity and Born charges with their ground state (22 atoms, 60 k-points, further k-points of its own for the field's response): 10 s on one H100 GPU.", "pydefect, finite-size charge corrections, 34 runs: 2 to 6 s each on 4 vCPUs, summing to 1.9 min.", "Our DFT code, r²SCAN single point with band energies (22 atoms, 72 k-points, bands at 14 k-points): 66 s on 4 vCPUs (Intel Xeon).", "Its runs, timed or not, include those on the perfect crystal, and any on an element, but not those behind its hull of competing phases."]}}